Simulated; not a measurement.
{"series": "CHCHCHCHC* → CHCCHCHC* + H*, on the clean faces of conductors", "what_changes": "the face", "about": "These values are gathered from the members' own records, and the series may have further members that aren't given here. A pair of members is compared in the methods that have both. The methods disagree on it if two put it in opposite orders, each by more than any stated margin, and it's otherwise too close to tell if one is within that margin. Signs are counted likewise. A percentage is null where the mean size is within the margin. Agreement between methods doesn't show that they're right.", "quantities": [{"quantity": "the reaction's energy, in eV", "methods_and_checks": ["Plane-wave PAW DFT. rev-vdW-DF2 made the structures and vibrations, from starts that learned potentials proposed, and r²SCAN+rVV10, optB88-vdW and RPBE are single points on those structures. optB88-vdW is close kin to rev-vdW-DF2, so their agreement shows little, and RPBE has no dispersion, so it binds large fragments too weakly. A star marks what is adsorbed. Each fragment is alone in its cell on a clean face, where a film that grows is crowded and rough. Energies are electronic, with no zero-point energy unless they say so. Against 9 binding energies of H, O and small molecules on Ru, Rh and Ir, derived from measurements, the mean absolute error was 0.33 eV (29% of the mean size) in rev-vdW-DF2, 0.49 (43%) in r²SCAN+rVV10, 0.33 (29%) in optB88-vdW and 0.29 (25%) in RPBE. In rev-vdW-DF2, all of them were too strong. RPBE's error is mostly that of NH₃ and two alkanes, which it binds too weakly or not at all. In rev-vdW-DF2, 7 differences between them of over 0.2 eV (0.61 on average) were 25% off, and 100% had the right sign. So rev-vdW-DF2 missed our pass mark (0.2 eV and 25%, with differences under 50% off and 85% right in sign). Trends between faces are barely tested. No measured case had a halogen, a precursor or a large ligand, or was on Mo or a compound."], "members": [{"member": "Ni(111)", "rev-vdW-DF2": -0.28, "r²SCAN+rVV10": -0.09, "optB88-vdW": -0.24, "RPBE": -0.29}, {"member": "Ru(10-11)", "rev-vdW-DF2": -0.1, "r²SCAN+rVV10": -0.09, "optB88-vdW": -0.07, "RPBE": -0.1}, {"member": "W(110)", "rev-vdW-DF2": -0.84, "r²SCAN+rVV10": -1.01, "optB88-vdW": -0.77, "RPBE": -0.81}, {"member": "γ-TiAl(110)", "rev-vdW-DF2": -0.21, "r²SCAN+rVV10": -0.23, "optB88-vdW": -0.18, "RPBE": 0.02}, {"member": "η₂-CuAl(001)", "rev-vdW-DF2": 0.35, "r²SCAN+rVV10": 0.47, "optB88-vdW": 0.26, "RPBE": 0.52}, {"member": "θ-CuAl₂(001)", "rev-vdW-DF2": -0.1, "r²SCAN+rVV10": -0.13, "optB88-vdW": -0.16, "RPBE": -0.18}], "agreement": {"margin": 0.05, "all methods but RPBE": {"on_each_member's_sign": {"agree": 6, "disagree": 0}, "on_each_pair's_order": {"agree": 10, "disagree": 1, "too_close_to_tell": 4}}, "all methods": {"on_each_member's_sign": {"agree": 5, "disagree": 0, "too_close_to_tell": 1}, "on_each_pair's_order": {"agree": 9, "disagree": 3, "too_close_to_tell": 3}}, "r²SCAN+rVV10 against rev-vdW-DF2": {"on_each_member's_sign": {"agree": 6, "disagree": 0}, "on_each_pair's_order": {"agree": 11, "disagree": 1, "too_close_to_tell": 3}, "mean_difference": 0.0167, "mean_absolute_difference_as_percent_of_the_mean_size": 28.7, "mean_absolute_difference_in_changes_between_members_as_percent_of_their_mean_size": 34.5}, "optB88-vdW against rev-vdW-DF2": {"on_each_member's_sign": {"agree": 6, "disagree": 0}, "on_each_pair's_order": {"agree": 13, "disagree": 0, "too_close_to_tell": 2}, "mean_difference": 0.00333, "mean_absolute_difference_as_percent_of_the_mean_size": 17.0, "mean_absolute_difference_in_changes_between_members_as_percent_of_their_mean_size": 16.7}, "RPBE against rev-vdW-DF2": {"on_each_member's_sign": {"agree": 5, "disagree": 0, "too_close_to_tell": 1}, "on_each_pair's_order": {"agree": 12, "disagree": 2, "too_close_to_tell": 1}, "mean_difference": 0.0567, "mean_absolute_difference_as_percent_of_the_mean_size": 27.7, "mean_absolute_difference_in_changes_between_members_as_percent_of_their_mean_size": 32.1}}}, {"quantity": "the barrier, as the rise from the reactants to the highest of them, the top and the products, in eV", "methods_and_checks": ["Plane-wave PAW DFT. rev-vdW-DF2 made the structures and vibrations, from starts that learned potentials proposed, and r²SCAN+rVV10, optB88-vdW and RPBE are single points on those structures. optB88-vdW is close kin to rev-vdW-DF2, so their agreement shows little, and RPBE has no dispersion, so it binds large fragments too weakly. A star marks what is adsorbed. Each fragment is alone in its cell on a clean face, where a film that grows is crowded and rough. Energies are electronic, with no zero-point energy unless they say so. Against 15 barriers of small molecules on Ru, Rh, Ir and NiAl, derived from measurements (three are those of functionals that match molecular beams, one of them RPBE), the mean absolute error was 0.41 eV (46% of the mean size) in rev-vdW-DF2, 0.50 (55%) in r²SCAN+rVV10, 0.35 (39%) in optB88-vdW and 0.16 (18%) in RPBE. On average rev-vdW-DF2 put the 7 from the gas 0.56 eV (77%) too low, the 5 splittings on the surface 0.29 eV (31%) too low and the 3 recombinations 0.28 eV (22%) too high. In rev-vdW-DF2, 29 differences between them of over 0.2 eV (0.87 on average) were 58% off, and 86% had the right sign. So rev-vdW-DF2 missed our pass mark (0.2 eV and 25%, with differences under 50% off and 85% right in sign). RPBE met it. Trends between faces are barely tested. No measured case had a halogen, a precursor or a large ligand, or was on Mo or a silicide."], "members": [{"member": "Ni(111)", "rev-vdW-DF2": 0.75, "r²SCAN+rVV10": 0.98, "optB88-vdW": 0.76, "RPBE": 0.72}, {"member": "Ru(10-11)", "note": "The saddle's mode hardly changes the reacting C–H distance, so it's mainly another motion, such as a turn, a slide or an approach to the slab.", "rev-vdW-DF2": 0.79, "r²SCAN+rVV10": 0.81, "optB88-vdW": 0.8, "RPBE": 0.79}, {"member": "W(110)", "rev-vdW-DF2": 0.3, "r²SCAN+rVV10": 0.26, "optB88-vdW": 0.37, "RPBE": 0.38}, {"member": "γ-TiAl(110)", "note": "The top moves an atom of the slab by 0.82 Å, so it doesn't simply lie on the face as that was cut.", "rev-vdW-DF2": 1.41, "r²SCAN+rVV10": 1.53, "optB88-vdW": 1.44, "RPBE": 1.62}, {"member": "η₂-CuAl(001)", "rev-vdW-DF2": 1.36, "r²SCAN+rVV10": 1.54, "optB88-vdW": 1.39, "RPBE": 1.6}, {"member": "θ-CuAl₂(001)", "rev-vdW-DF2": 0.65, "r²SCAN+rVV10": 0.54, "optB88-vdW": 0.71, "RPBE": 0.68}], "agreement": {"margin": 0.05, "all methods but RPBE": {"on_each_member's_sign": {"agree": 6, "disagree": 0}, "on_each_pair's_order": {"agree": 12, "disagree": 0, "too_close_to_tell": 3}}, "all methods": {"on_each_member's_sign": {"agree": 6, "disagree": 0}, "on_each_pair's_order": {"agree": 12, "disagree": 1, "too_close_to_tell": 2}}, "r²SCAN+rVV10 against rev-vdW-DF2": {"on_each_member's_sign": {"agree": 6, "disagree": 0}, "on_each_pair's_order": {"agree": 13, "disagree": 0, "too_close_to_tell": 2}, "mean_difference": 0.0667, "mean_absolute_difference_as_percent_of_the_mean_size": 13.3, "mean_absolute_difference_in_changes_between_members_as_percent_of_their_mean_size": 31.9}, "optB88-vdW against rev-vdW-DF2": {"on_each_member's_sign": {"agree": 6, "disagree": 0}, "on_each_pair's_order": {"agree": 12, "disagree": 0, "too_close_to_tell": 3}, "mean_difference": 0.035, "mean_absolute_difference_as_percent_of_the_mean_size": 4.0, "mean_absolute_difference_in_changes_between_members_as_percent_of_their_mean_size": 5.8}, "RPBE against rev-vdW-DF2": {"on_each_member's_sign": {"agree": 6, "disagree": 0}, "on_each_pair's_order": {"agree": 12, "disagree": 0, "too_close_to_tell": 3}, "mean_difference": 0.0883, "mean_absolute_difference_as_percent_of_the_mean_size": 11.2, "mean_absolute_difference_in_changes_between_members_as_percent_of_their_mean_size": 26.3}}}]}